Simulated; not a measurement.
{"formula": "Fr2TlPdF6", "space_group": "Fm-3m", "property": "band gap", "method": {"name": "HSE06, without phonons or spin–orbit coupling", "program": "dft", "known_error": "In our one test on a magnet of a 4d or 5d metal HSE06's gap was about 2 eV wider than the measured one, and in 44 magnetic insulators of 3d metals it missed by 0.7 eV on average."}, "notes": ["Whether the gap is direct is judged in the zone of the magnetic cell, which is twice as large as the crystal's primitive cell and folds its bands.", "Spin–orbit coupling, which is left out, may narrow this gap.", "In our tests on 202 insulators with thallium, it took 0.15 eV off the gap in the median, and up to 1.0.", "The remaining notes are on the crystal's structure and ground state.", "Nearly all the compounds of Fr from which the hull is built are copies of like elements' compounds, so a missing competing phase is likelier than usual.", "r²SCAN can choose the wrong magnetic order, or give one to a crystal that really has none."], "caution": "The crystal's structure or ground state is in some doubt; see the notes after the results.", "values": {"band_gap_eV": 1.62, "gap_type": "indirect", "least_direct_gap_eV": 1.82, "band_gap_with_spin_orbit_eV": null, "sizes_of_the_largest_moments_within_atomic_spheres_μB": {"Pd": 0.62, "F": 0.11}}, "structure": {"cell": {"a": 9.345}, "sites": [["Fr", "8c", 0.25, 0.25, 0.25], ["Tl", "4a", 0, 0, 0], ["Pd", "4b", 0.5, 0.5, 0.5], ["F", "24e", 0.2804, 0, 0]], "relaxed_in": "r²SCAN", "starting_structure": "a guess, made by putting other elements into another crystal's structure, with its cell estimated from like compounds, by learned potentials and a fit to DFT's volumes"}, "ground_state": {"method": "r²SCAN", "program": "dft", "energy_above_hull_meV_per_atom": 18, "band_gap_eV": 0.31, "band_gap_with_spin_orbit_eV": 0.29, "magnetic_order": "antiferromagnetic", "kind_of_order_is_decided_in_this_method": false}, "notes_on_the_results": {"notes": ["HSE06 with spin–orbit coupling isn't set up here for magnets. The change that the coupling makes in r²SCAN would leave a gap of 1.61 eV, but what it does to this partly filled shell there needn't hold in HSE06.", "The remaining notes are on the crystal's structure and ground state.", "The magnetic order is undecided, since the lowest states are too close to rank with confidence.", "A distortion to a lower symmetry strains the crystal by up to 2.4% and shifts atoms by up to 0.09 Å, which is averaged out in the structure that is given."]}, "run_times": {"this_property": ["HSE06 single point with band energies (20 atoms, 8 k-points, bands at 4 k-points, spin-polarised): 29 s on 32 vCPUs (Intel Xeon)."]}}